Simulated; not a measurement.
{"formula": "Ag3Zn5", "space_group": "Cmmm", "property": "orbital make-up of the electronic states", "method": {"name": "r²SCAN, with Löwdin's projections of the states", "program": "our DFT code", "known_error": "In our tests on 61 crystals, our DFT code and VASP agreed within 0.05 eV on a centre and 1 point on a share nine times in ten, but another choice of orbitals often changes a share by 10 to 60% of itself, and typically moves a centre by 0.1 eV, or by 0.3 for an early metal's d and 0.7 for a metal's p."}, "notes": ["Our DFT code projects the states on free atoms' orbitals, made orthogonal by Löwdin's method, and our own script averages over energy, so counts and shares are approximate.", "A shell's centre is the mean energy of the middle 80% of its filled states, over all its element's atoms, and its marks are the means around their 10% and 90% points. Its count includes its share of the bonds, so a formally empty shell has one too.", "In our tests against measurement (in arXiv:1505.05245 and arXiv:2007.11150), r²SCAN put the d states of Zn and Cd 1.6 to 3.2 eV too high.", "Energies are from the Fermi level, and states are counted down to −12 eV, or −17 for Zn 3d. A shell may have gaps between its marks, so its centre is a mean and needn't be a level. Weight in a distant band can pull a mark far out, and the centre too.", "Densities of states are of both spins, and are converged to about 5%, except beside narrow peaks and in dips. Those at the Fermi level are averaged over about 0.1 eV, so beside a steep edge they take in its tail."], "caution": "Some of these results are doubtful; see the notes after them.", "values": {"filled_shells": {"Ag 4d": {"electrons_per_atom": 9.9, "centre_eV": -5.54, "lower_mark_eV": -7.1, "upper_mark_eV": -4.5}, "Zn 3d": {"electrons_per_atom": 10.0, "centre_eV": -7.96, "lower_mark_eV": -8.4, "upper_mark_eV": -7.2}}, "states_at_the_fermi_level_per_eV_per_atom": 0.21, "mean_states_per_eV_per_atom_in_ranges_from_the_fermi_level": {"−1.5 to 0 eV": 0.25, "−0.3 to 0 eV": 0.23, "0 to 0.3 eV": 0.2, "0 to 1.5 eV": 0.2}, "shares_at_the_fermi_level_percent": {"Ag 4d": 5, "Zn 3d": 1, "the rest": 93}, "states_at_the_fermi_level_per_eV_per_atom_of_its_element": {"Ag 4d": 0.03, "Zn 3d": 0.004}}, "structure": {"cell": {"a": 6.235, "b": 8.833, "c": 4.404}, "sites": [["Ag", "2a", 0, 0, 0], ["Ag", "4j", 0, 0.2391, 0.5], ["Zn", "2b", 0.5, 0, 0], ["Zn", "4e", 0.25, 0.25, 0], ["Zn", "4h", 0.2697, 0, 0.5]], "relaxed_in": "r²SCAN", "starting_structure": "a calculated one from the Alexandria database"}, "ground_state": {"method": "r²SCAN", "program": "our DFT code", "energy_above_hull_meV_per_atom": 32, "magnetic_order": "none"}, "notes_on_the_results": {"notes": ["Within 1.5 eV of the Fermi level the density of states, per eV and atom and averaged over about 0.1 eV, is highest (0.29) at −1.35 eV. Within 1.5 eV of the Fermi level it is lowest (0.17) at +0.90 eV.", "The rest of the states lies in shells that aren't named, such as most elements' outer s, or in no orbital, as between the atoms. At the Fermi level it is so large that the named shells are a poor description. Most metals' empty p shells aren't projected on, so their neighbours' counts and shares take in part of that weight."]}, "run_times": {"this_property": ["Our DFT code, r²SCAN single point with density of states (8 atoms, 392 k-points, 2,535-point k-mesh for the density of states): 18 s on 16 vCPUs (AMD EPYC)."]}}